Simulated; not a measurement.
{"series": "Hyperfine couplings: oxygen vacancies in amorphous Ga–Zn oxide (Ga:Zn = 1:1)", "what_changes": "the site", "about": "These values are gathered from the members' own records, and the series may have further members that aren't given here. A pair of members is compared in the methods that have both. The methods disagree on it if two put it in opposite orders, each by more than any stated margin, and it's otherwise too close to tell if one is within that margin. Signs are counted likewise. A percentage is null where the mean size is within the margin. Agreement between methods doesn't show that they're right.", "quantities": [{"quantity": "the standard deviation of the whole ESR pattern at charge +1, in mT", "methods_and_checks": ["Plane-wave PAW DFT in VASP 6.6.1, with the potentials In_d, Ga_d_GW, Zn, O and H, at 450 eV, in a periodic amorphous cell of about 72 metal atoms, made self-consistent at the one k-point (¼, ¼, ¼). Each run begins with a rough one in PBEsol, which in a charged cell gives a BRMIX warning, as it starts from neutral atoms. Every run is a single point at a structure that r²SCAN relaxed in our DFT code, in a cell that a learned potential had quenched. A defect's structure is a minimum from a search about one site. It needn't be the lowest there, nor its charge the stable one. The cell has one defect for about 100 O, and a uniform background cancels any charge. Its O are matched to the perfect film's by the least movement, which also names any vacant site, and a distance from the defect is from the nearest of that site and its H. r²SCAN and LAK are meta-GGAs, and HSE06 is a screened hybrid. A hyperfine coupling, as ESR or ENDOR sees it, is between the cell's one unpaired electron and a nucleus, with the atoms at rest, scalar relativity and no spin–orbit coupling. It has an isotropic (Fermi contact) part and a dipolar one, and its principal values include both. The core's polarisation is included for O, and left out for the metals. The nuclear g-factors are 5.586 for ¹H, −0.758 for ¹⁷O, 1.231 for ¹¹⁵In, 1.344 for ⁶⁹Ga and 0.350 for ⁶⁷Zn, from PySCF's table. An atom's spin is that within its own sphere, so the atoms' spins add up to less than one, and H's small sphere holds only about 37% of a neutral H atom's. The spread is the share of the atoms over which the spin lies, by the participation ratio of their spins' sizes. The pattern's standard deviation is that in field of all the ESR lines together, resolved splittings included, from the couplings of all the cell's In, Ga and H, taken as those isotopes, over all directions, at a g of 2 and in a much greater field. It isn't one line's width, and where one nucleus gives most of it, ESR may see separate lines. In, Ga and Zn count as bonded to O within 2.65, 2.35 and 2.5 Å, and to H within 2.45, 2.2 and 2.25, and H to O within 1.3. Such a form is almost never the stable one, and many sites have none. Of about 2,100, 99% lay over the mean of the two neighbouring charges in HSE06, and a neutral H atom by 1.7 to 3.2 eV. In eight small radicals in r²SCAN, each element's largest principal values were on average within 3% of those of PySCF with all electrons. In another, whose spin lies in a p orbital of O, r²SCAN's isotropic part there was 50% too large, and HSE06's 4%. At a Zn with spin in its d shell, the core's term that is left out can exceed the isotropic coupling. In six defects' cells in r²SCAN, four k-points moved the largest isotropic coupling by at most 3%, though in three the gap closed, so a larger cell, which wasn't tried, might not hold the electron so. LAK's and HSE06's values are at r²SCAN's structure, and would differ at their own. No second code has repeated a film. Against the largest principal values at ten nuclei, of interstitial Zn in ZnSe, H in CaF₂, muonium in MgO and the radicals ZnH, GaO and InO, HSE06's median miss was 5%, with eight within 30%, which passes our bars of 15% and three quarters. r²SCAN's was 5%, and LAK's 6%. But the only Ga and In among them, in GaO and InO, were 46 and 68% too small in HSE06, 30 and 44% in r²SCAN, and 10 and 12% in LAK. We found no measured coupling of a vacancy, or in a film."], "members": [{"member": "cell 1, site 110", "r²SCAN": 2.7, "LAK": 2.1, "HSE06": 2.1}, {"member": "cell 1, site 118", "r²SCAN": 138.6, "LAK": 141.9, "HSE06": 142.1}, {"member": "cell 1, site 138", "note": "Its form lies over another that a wider search found at its site.", "r²SCAN": 32.4, "LAK": 32.1, "HSE06": 33.7}, {"member": "cell 1, site 138, from a later search", "r²SCAN": 39.2, "LAK": 38.4, "HSE06": 40.4}, {"member": "cell 1, site 151", "r²SCAN": 74.2, "LAK": 77.0, "HSE06": 76.0}, {"member": "cell 2, site 102", "r²SCAN": 47.2, "LAK": 47.7, "HSE06": 49.6}, {"member": "cell 2, site 115", "note": "Its form is shallow in r²SCAN, and may ionise in a larger cell.", "r²SCAN": 7.3, "LAK": 5.7, "HSE06": 6.7}, {"member": "cell 2, site 155", "r²SCAN": 79.8, "LAK": 84.9, "HSE06": 84.5}, {"member": "cell 2, site 98", "r²SCAN": 128.0, "LAK": 133.3, "HSE06": 132.0}, {"member": "cell 3, site 128", "r²SCAN": 3.9, "LAK": 2.9, "HSE06": 3.5}, {"member": "cell 3, site 78", "r²SCAN": 90.3, "LAK": 92.5, "HSE06": 92.9}, {"member": "cell 3, site 80", "r²SCAN": 90.9, "LAK": 93.4, "HSE06": 92.9}, {"member": "cell 3, site 89", "r²SCAN": 116.8, "LAK": 121.5, "HSE06": 119.0}, {"member": "cell 4, site 106", "r²SCAN": 42.7, "LAK": 43.4, "HSE06": 44.7}, {"member": "cell 4, site 148", "r²SCAN": 77.8, "LAK": 79.4, "HSE06": 80.1}, {"member": "cell 4, site 72", "note": "Its form is shallow in r²SCAN, and may ionise in a larger cell.", "r²SCAN": 57.5, "LAK": 58.8, "HSE06": 59.5}, {"member": "cell 4, site 82", "r²SCAN": 87.3, "LAK": 91.6, "HSE06": 92.9}, {"member": "cell 5, site 101", "note": "Its form lies over another that a wider search found at its site.", "r²SCAN": 29.7, "LAK": 29.0, "HSE06": 32.6}, {"member": "cell 5, site 101, from a later search", "r²SCAN": 139.7, "LAK": 142.5, "HSE06": 143.9}, {"member": "cell 5, site 148", "note": "Its form relaxes to another structure in HSE06.", "r²SCAN": 65.9, "LAK": 65.3, "HSE06": 66.3}, {"member": "cell 5, site 79", "r²SCAN": 112.2, "LAK": 115.4, "HSE06": 115.7}, {"member": "cell 5, site 85", "note": "Its form lies over another that a wider search found at its site.", "r²SCAN": 85.9, "LAK": 87.9, "HSE06": 89.1}, {"member": "cell 5, site 85, from a later search", "r²SCAN": 166.9, "LAK": 175.2, "HSE06": 173.3}, {"member": "cell 6, site 107", "r²SCAN": 55.1, "LAK": 57.3, "HSE06": 58.5}, {"member": "cell 6, site 135", "r²SCAN": 7.5, "LAK": 6.6, "HSE06": 7.2}, {"member": "cell 6, site 87", "r²SCAN": 27.3, "LAK": 26.0, "HSE06": 27.4}, {"member": "cell 6, site 89", "r²SCAN": 107.3, "LAK": 109.9, "HSE06": 110.1}, {"member": "cell 7, site 116", "note": "Its form lies over another that a wider search found at its site.", "r²SCAN": 56.8, "LAK": 55.8, "HSE06": 56.3}, {"member": "cell 7, site 116, from a later search", "r²SCAN": 106.8, "LAK": 108.3, "HSE06": 109.5}, {"member": "cell 7, site 150", "r²SCAN": 2.7, "LAK": 2.2, "HSE06": 2.1}, {"member": "cell 7, site 82", "note": "Its form lies over another that a wider search found at its site.", "r²SCAN": 44.8, "LAK": 43.8, "HSE06": 45.2}, {"member": "cell 7, site 82, from a later search", "r²SCAN": 43.4, "LAK": 45.0, "HSE06": 45.2}, {"member": "cell 7, site 87", "note": "Its form lies over another that a wider search found at its site.", "r²SCAN": 50.6, "LAK": 50.8, "HSE06": 53.9}, {"member": "cell 7, site 87, from a later search", "r²SCAN": 3.9, "LAK": 3.2, "HSE06": 3.2}, {"member": "cell 8, site 138", "r²SCAN": 69.1, "LAK": 70.8, "HSE06": 71.1}, {"member": "cell 8, site 152", "r²SCAN": 67.3, "LAK": 69.6, "HSE06": 71.3}, {"member": "cell 8, site 161", "r²SCAN": 84.1, "LAK": 86.1, "HSE06": 84.8}], "agreement": {"margin": 1.0, "all methods": {"on_each_member's_sign": {"agree": 37, "disagree": 0}, "on_each_pair's_order": {"agree": 647, "disagree": 2, "too_close_to_tell": 17}}, "LAK against r²SCAN": {"on_each_member's_sign": {"agree": 37, "disagree": 0}, "on_each_pair's_order": {"agree": 651, "disagree": 2, "too_close_to_tell": 13}, "mean_difference": 1.45, "mean_absolute_difference_as_percent_of_the_mean_size": 3.1, "mean_absolute_difference_in_changes_between_members_as_percent_of_their_mean_size": 5.1}, "HSE06 against r²SCAN": {"on_each_member's_sign": {"agree": 37, "disagree": 0}, "on_each_pair's_order": {"agree": 651, "disagree": 1, "too_close_to_tell": 14}, "mean_difference": 2.05, "mean_absolute_difference_as_percent_of_the_mean_size": 3.4, "mean_absolute_difference_in_changes_between_members_as_percent_of_their_mean_size": 4.3}}}, {"quantity": "⁶⁷Zn's isotropic coupling at the metal with the most spin at charge +1, in MHz", "methods_and_checks": ["Plane-wave PAW DFT in VASP 6.6.1, with the potentials In_d, Ga_d_GW, Zn, O and H, at 450 eV, in a periodic amorphous cell of about 72 metal atoms, made self-consistent at the one k-point (¼, ¼, ¼). Each run begins with a rough one in PBEsol, which in a charged cell gives a BRMIX warning, as it starts from neutral atoms. Every run is a single point at a structure that r²SCAN relaxed in our DFT code, in a cell that a learned potential had quenched. A defect's structure is a minimum from a search about one site. It needn't be the lowest there, nor its charge the stable one. The cell has one defect for about 100 O, and a uniform background cancels any charge. Its O are matched to the perfect film's by the least movement, which also names any vacant site, and a distance from the defect is from the nearest of that site and its H. r²SCAN and LAK are meta-GGAs, and HSE06 is a screened hybrid. A hyperfine coupling, as ESR or ENDOR sees it, is between the cell's one unpaired electron and a nucleus, with the atoms at rest, scalar relativity and no spin–orbit coupling. It has an isotropic (Fermi contact) part and a dipolar one, and its principal values include both. The core's polarisation is included for O, and left out for the metals. The nuclear g-factors are 5.586 for ¹H, −0.758 for ¹⁷O, 1.231 for ¹¹⁵In, 1.344 for ⁶⁹Ga and 0.350 for ⁶⁷Zn, from PySCF's table. An atom's spin is that within its own sphere, so the atoms' spins add up to less than one, and H's small sphere holds only about 37% of a neutral H atom's. The spread is the share of the atoms over which the spin lies, by the participation ratio of their spins' sizes. The pattern's standard deviation is that in field of all the ESR lines together, resolved splittings included, from the couplings of all the cell's In, Ga and H, taken as those isotopes, over all directions, at a g of 2 and in a much greater field. It isn't one line's width, and where one nucleus gives most of it, ESR may see separate lines. In, Ga and Zn count as bonded to O within 2.65, 2.35 and 2.5 Å, and to H within 2.45, 2.2 and 2.25, and H to O within 1.3. Such a form is almost never the stable one, and many sites have none. Of about 2,100, 99% lay over the mean of the two neighbouring charges in HSE06, and a neutral H atom by 1.7 to 3.2 eV. In eight small radicals in r²SCAN, each element's largest principal values were on average within 3% of those of PySCF with all electrons. In another, whose spin lies in a p orbital of O, r²SCAN's isotropic part there was 50% too large, and HSE06's 4%. At a Zn with spin in its d shell, the core's term that is left out can exceed the isotropic coupling. In six defects' cells in r²SCAN, four k-points moved the largest isotropic coupling by at most 3%, though in three the gap closed, so a larger cell, which wasn't tried, might not hold the electron so. LAK's and HSE06's values are at r²SCAN's structure, and would differ at their own. No second code has repeated a film. Against the largest principal values at ten nuclei, of interstitial Zn in ZnSe, H in CaF₂, muonium in MgO and the radicals ZnH, GaO and InO, HSE06's median miss was 5%, with eight within 30%, which passes our bars of 15% and three quarters. r²SCAN's was 5%, and LAK's 6%. But the only Ga and In among them, in GaO and InO, were 46 and 68% too small in HSE06, 30 and 44% in r²SCAN, and 10 and 12% in LAK. We found no measured coupling of a vacancy, or in a film."], "members": [{"member": "cell 1, site 110, Zn 57 (4 O)", "r²SCAN": 330.0, "LAK": 321.0, "HSE06": 347.0}, {"member": "cell 2, site 115, Zn 49 (3 O)", "note": "Its form is shallow in r²SCAN, and may ionise in a larger cell.", "r²SCAN": 437.0, "LAK": 447.0, "HSE06": 440.0}, {"member": "cell 3, site 128, Zn 66 (3 O)", "r²SCAN": 376.0, "LAK": 376.0, "HSE06": 372.0}, {"member": "cell 5, site 101, Zn 70 (2 O)", "note": "Its form lies over another that a wider search found at its site.", "r²SCAN": 365.0, "LAK": 358.0, "HSE06": 379.0}, {"member": "cell 6, site 135, Zn 38 (3 O)", "r²SCAN": 138.0, "LAK": 128.0, "HSE06": 140.0}, {"member": "cell 6, site 87, Zn 48 (3 O)", "r²SCAN": 242.0, "LAK": 237.0, "HSE06": 244.0}, {"member": "cell 7, site 150, Zn 55 (3 O)", "r²SCAN": 323.0, "LAK": 324.0, "HSE06": 336.0}, {"member": "cell 7, site 87, Zn 44 (3 O)", "note": "Its form lies over another that a wider search found at its site.", "r²SCAN": 379.0, "LAK": 377.0, "HSE06": 381.0}, {"member": "cell 7, site 87, from a later search, Zn 44 (3 O)", "r²SCAN": 622.0, "LAK": 630.0, "HSE06": 637.0}], "agreement": {"margin": 10.0, "all methods": {"on_each_member's_sign": {"agree": 9, "disagree": 0}, "on_each_pair's_order": {"agree": 32, "disagree": 0, "too_close_to_tell": 4}}, "LAK against r²SCAN": {"on_each_member's_sign": {"agree": 9, "disagree": 0}, "on_each_pair's_order": {"agree": 34, "disagree": 0, "too_close_to_tell": 2}, "mean_difference": -1.56, "mean_absolute_difference_as_percent_of_the_mean_size": 1.6, "mean_absolute_difference_in_changes_between_members_as_percent_of_their_mean_size": 5.7}, "HSE06 against r²SCAN": {"on_each_member's_sign": {"agree": 9, "disagree": 0}, "on_each_pair's_order": {"agree": 32, "disagree": 0, "too_close_to_tell": 4}, "mean_difference": 7.11, "mean_absolute_difference_as_percent_of_the_mean_size": 2.2, "mean_absolute_difference_in_changes_between_members_as_percent_of_their_mean_size": 5.9}}}, {"quantity": "⁶⁹Ga's isotropic coupling at the metal with the most spin at charge +1, in MHz", "methods_and_checks": ["Plane-wave PAW DFT in VASP 6.6.1, with the potentials In_d, Ga_d_GW, Zn, O and H, at 450 eV, in a periodic amorphous cell of about 72 metal atoms, made self-consistent at the one k-point (¼, ¼, ¼). Each run begins with a rough one in PBEsol, which in a charged cell gives a BRMIX warning, as it starts from neutral atoms. Every run is a single point at a structure that r²SCAN relaxed in our DFT code, in a cell that a learned potential had quenched. A defect's structure is a minimum from a search about one site. It needn't be the lowest there, nor its charge the stable one. The cell has one defect for about 100 O, and a uniform background cancels any charge. Its O are matched to the perfect film's by the least movement, which also names any vacant site, and a distance from the defect is from the nearest of that site and its H. r²SCAN and LAK are meta-GGAs, and HSE06 is a screened hybrid. A hyperfine coupling, as ESR or ENDOR sees it, is between the cell's one unpaired electron and a nucleus, with the atoms at rest, scalar relativity and no spin–orbit coupling. It has an isotropic (Fermi contact) part and a dipolar one, and its principal values include both. The core's polarisation is included for O, and left out for the metals. The nuclear g-factors are 5.586 for ¹H, −0.758 for ¹⁷O, 1.231 for ¹¹⁵In, 1.344 for ⁶⁹Ga and 0.350 for ⁶⁷Zn, from PySCF's table. An atom's spin is that within its own sphere, so the atoms' spins add up to less than one, and H's small sphere holds only about 37% of a neutral H atom's. The spread is the share of the atoms over which the spin lies, by the participation ratio of their spins' sizes. The pattern's standard deviation is that in field of all the ESR lines together, resolved splittings included, from the couplings of all the cell's In, Ga and H, taken as those isotopes, over all directions, at a g of 2 and in a much greater field. It isn't one line's width, and where one nucleus gives most of it, ESR may see separate lines. In, Ga and Zn count as bonded to O within 2.65, 2.35 and 2.5 Å, and to H within 2.45, 2.2 and 2.25, and H to O within 1.3. Such a form is almost never the stable one, and many sites have none. Of about 2,100, 99% lay over the mean of the two neighbouring charges in HSE06, and a neutral H atom by 1.7 to 3.2 eV. In eight small radicals in r²SCAN, each element's largest principal values were on average within 3% of those of PySCF with all electrons. In another, whose spin lies in a p orbital of O, r²SCAN's isotropic part there was 50% too large, and HSE06's 4%. At a Zn with spin in its d shell, the core's term that is left out can exceed the isotropic coupling. In six defects' cells in r²SCAN, four k-points moved the largest isotropic coupling by at most 3%, though in three the gap closed, so a larger cell, which wasn't tried, might not hold the electron so. LAK's and HSE06's values are at r²SCAN's structure, and would differ at their own. No second code has repeated a film. Against the largest principal values at ten nuclei, of interstitial Zn in ZnSe, H in CaF₂, muonium in MgO and the radicals ZnH, GaO and InO, HSE06's median miss was 5%, with eight within 30%, which passes our bars of 15% and three quarters. r²SCAN's was 5%, and LAK's 6%. But the only Ga and In among them, in GaO and InO, were 46 and 68% too small in HSE06, 30 and 44% in r²SCAN, and 10 and 12% in LAK. We found no measured coupling of a vacancy, or in a film."], "members": [{"member": "cell 1, site 118, Ga 19 (3 O)", "r²SCAN": 3467.0, "LAK": 3550.0, "HSE06": 3555.0}, {"member": "cell 1, site 138, Ga 23 (3 O)", "note": "Its form lies over another that a wider search found at its site.", "r²SCAN": 804.0, "LAK": 794.0, "HSE06": 836.0}, {"member": "cell 1, site 138, from a later search, Ga 13 (3 O)", "r²SCAN": 961.0, "LAK": 945.0, "HSE06": 995.0}, {"member": "cell 1, site 151, Ga 15 (3 O)", "r²SCAN": 1850.0, "LAK": 1922.0, "HSE06": 1896.0}, {"member": "cell 2, site 102, Ga 23 (3 O)", "r²SCAN": 951.0, "LAK": 966.0, "HSE06": 997.0}, {"member": "cell 2, site 155, Ga 28 (3 O)", "r²SCAN": 1996.0, "LAK": 2122.0, "HSE06": 2112.0}, {"member": "cell 2, site 98, Ga 6 (3 O)", "r²SCAN": 3202.0, "LAK": 3334.0, "HSE06": 3303.0}, {"member": "cell 3, site 78, Ga 19 (3 O)", "r²SCAN": 2257.0, "LAK": 2314.0, "HSE06": 2324.0}, {"member": "cell 3, site 80, Ga 8 (3 O)", "r²SCAN": 2270.0, "LAK": 2333.0, "HSE06": 2322.0}, {"member": "cell 3, site 89, Ga 14 (3 O)", "r²SCAN": 2921.0, "LAK": 3037.0, "HSE06": 2975.0}, {"member": "cell 4, site 106, Ga 24 (3 O)", "r²SCAN": 1062.0, "LAK": 1081.0, "HSE06": 1113.0}, {"member": "cell 4, site 148, Ga 21 (3 O)", "r²SCAN": 1932.0, "LAK": 1977.0, "HSE06": 1993.0}, {"member": "cell 4, site 72, Ga 19 (3 O)", "note": "Its form is shallow in r²SCAN, and may ionise in a larger cell.", "r²SCAN": 1411.0, "LAK": 1451.0, "HSE06": 1468.0}, {"member": "cell 4, site 82, Ga 20 (3 O)", "r²SCAN": 2183.0, "LAK": 2291.0, "HSE06": 2324.0}, {"member": "cell 5, site 101, from a later search, Ga 26 (3 O)", "r²SCAN": 3494.0, "LAK": 3565.0, "HSE06": 3600.0}, {"member": "cell 5, site 148, Ga 4 (3 O)", "note": "Its form relaxes to another structure in HSE06.", "r²SCAN": 1542.0, "LAK": 1533.0, "HSE06": 1559.0}, {"member": "cell 5, site 79, Ga 15 (3 O)", "r²SCAN": 2802.0, "LAK": 2885.0, "HSE06": 2891.0}, {"member": "cell 5, site 85, Ga 28 (3 O)", "note": "Its form lies over another that a wider search found at its site.", "r²SCAN": 2112.0, "LAK": 2167.0, "HSE06": 2191.0}, {"member": "cell 5, site 85, from a later search, Ga 28 (3 O)", "r²SCAN": 4176.0, "LAK": 4385.0, "HSE06": 4338.0}, {"member": "cell 6, site 107, Ga 17 (3 O)", "r²SCAN": 1373.0, "LAK": 1430.0, "HSE06": 1458.0}, {"member": "cell 6, site 89, Ga 13 (3 O)", "r²SCAN": 2683.0, "LAK": 2749.0, "HSE06": 2754.0}, {"member": "cell 7, site 116, Ga 8 (4 O)", "note": "Its form lies over another that a wider search found at its site.", "r²SCAN": 1254.0, "LAK": 1235.0, "HSE06": 1241.0}, {"member": "cell 7, site 116, from a later search, Ga 8 (4 O)", "r²SCAN": 2671.0, "LAK": 2709.0, "HSE06": 2739.0}, {"member": "cell 7, site 82, Ga 2 (3 O)", "note": "Its form lies over another that a wider search found at its site.", "r²SCAN": 1114.0, "LAK": 1090.0, "HSE06": 1127.0}, {"member": "cell 7, site 82, from a later search, Ga 2 (3 O)", "r²SCAN": 1083.0, "LAK": 1123.0, "HSE06": 1127.0}, {"member": "cell 8, site 138, Ga 24 (3 O)", "r²SCAN": 1727.0, "LAK": 1769.0, "HSE06": 1778.0}, {"member": "cell 8, site 152, Ga 28 (3 O)", "r²SCAN": 1680.0, "LAK": 1737.0, "HSE06": 1781.0}, {"member": "cell 8, site 161, Ga 11 (3 O)", "r²SCAN": 2089.0, "LAK": 2143.0, "HSE06": 2107.0}], "agreement": {"margin": 10.0, "all methods": {"on_each_member's_sign": {"agree": 28, "disagree": 0}, "on_each_pair's_order": {"agree": 369, "disagree": 1, "too_close_to_tell": 8}}, "LAK against r²SCAN": {"on_each_member's_sign": {"agree": 28, "disagree": 0}, "on_each_pair's_order": {"agree": 375, "disagree": 1, "too_close_to_tell": 2}, "mean_difference": 56.1, "mean_absolute_difference_as_percent_of_the_mean_size": 3.0, "mean_absolute_difference_in_changes_between_members_as_percent_of_their_mean_size": 5.7}, "HSE06 against r²SCAN": {"on_each_member's_sign": {"agree": 28, "disagree": 0}, "on_each_pair's_order": {"agree": 370, "disagree": 0, "too_close_to_tell": 8}, "mean_difference": 65.6, "mean_absolute_difference_as_percent_of_the_mean_size": 3.3, "mean_absolute_difference_in_changes_between_members_as_percent_of_their_mean_size": 4.4}}}]}